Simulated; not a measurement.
{"formula": "La4SnSi", "space_group": "P2_1/m", "property": "Bader charges", "method": {"name": "r²SCAN, with Bader's analysis of the density", "program": "our DFT code", "known_error": "In our tests on over 100 crystals, our DFT code's and VASP's mean charges of an element differed by 0.01 e in the median, and by about 0.3 e at most, in perchlorates, where our DFT code's match a calculation with all the electrons."}, "notes": ["Sites are numbered by element in the order of the structure's list, and are given only where an element's atoms differ by 0.05 e or more.", "A Bader charge is not an oxidation state: in a salt it's usually smaller, and in an alloy it also counts how the atoms share the space.", "Our own script averages the atoms' charges, and gives any maximum of the density on a bond between two like atoms of a non-metal or metalloid to those atoms.", "Electrons between the atoms, as in an electride, count as an atom's unless the density has a maximum there.", "The values leave out spin–orbit coupling.", "The remaining notes are on the crystal's structure and ground state.", "r²SCAN can give a metal moments that are too large, or that the real one lacks, and can choose the wrong order."], "caution": "The crystal's structure or ground state is in some doubt; see the notes after the results.", "structure": {"cell": {"a": 5.977, "b": 7.031, "c": 9.109, "beta": 101.16}, "sites": [["La", "2e", 0.1629, 0.25, 0.0477], ["La", "2e", 0.7917, 0.25, 0.6279], ["La", "4f", 0.3285, 0.5238, 0.7475], ["Sn", "2e", 0.2255, 0.25, 0.4181], ["Si", "2e", 0.6551, 0.25, 0.9478]], "relaxed_in": "r²SCAN", "starting_structure": "a calculated one from the Alexandria database"}, "values": {"mean_charges_e": {"La": 0.94, "Sn": -1.86, "Si": -1.92}, "charges_of_unlike_sites_e": {"La1": 1.07, "La2": 1.03, "La3": 0.84}, "mean_basin_volumes_Å3": {"La": 27.8, "Sn": 43.3, "Si": 33.3}}, "ground_state": {"method": "r²SCAN", "program": "our DFT code", "energy_above_hull_meV_per_atom": 62, "magnetic_order": "ferromagnetic", "kind_of_order_is_decided_in_this_method": false}, "notes_on_the_results": {"notes": ["The remaining notes are on the crystal's structure and ground state.", "The magnetic order is undecided, since a rougher run with opposed spins, which are slight within the atomic spheres, ended near or below parallel spins and wasn't followed up."]}, "run_times": {"this_property": ["Our DFT code, r²SCAN single point with Bader charges (12 atoms, 270 k-points, spin-polarised): 9.2 min on 16 vCPUs (AMD EPYC)."]}}